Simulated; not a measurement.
{"series": "Cu through openings in monolayer 1H-NbS₂", "what_changes": "the opening", "about": "These values are gathered from the members' own records, and the series may have further members that aren't given here. A pair of members is compared in the methods that have both. The methods disagree on it if two put it in opposite orders, each by more than any stated margin, and it's otherwise too close to tell if one is within that margin. Signs are counted likewise. A percentage is null where the mean size is within the margin. Agreement between methods doesn't show that they're right.", "quantities": [{"quantity": "the barrier for one neutral atom to pass through, from where it lands on the upper face (0 where it falls into the opening; a low one can hide a deep trap, as it leaves out the energy to get away), in eV", "methods_and_checks": ["Plane-wave PAW DFT in our DFT code, on a neutral, free-standing sheet. r²SCAN+rVV10 (in TaS₂ and NbS₂, rev-vdW-DF2) relaxed the minima and paths, which the learned potential PET-MAD-S 1.6 proposed, and the other functionals are single points at its structures. The barriers are unchecked, as we found no measured one for a metal's passage through a known opening. Against related measurements, mostly on supported sheets or bulk crystals, r²SCAN+rVV10 missed two of our marks. Taking a top under the free atom's energy plus 0.3 eV as passable, it gave 4 of 5 reported outcomes (3 of them inferred with DFT's help), but not the only one that was blocked, Au at bilayer silica. For K on graphene it gave a binding 46% (0.46 eV) stronger, and a height just over 7% lower, than those on graphite, against marks of 25% and 7%. It met our marks on 6 bond lengths in graphene's holes (1.2% off on average; 4 are EXAFS fits of N-doped carbon powders) and on adatoms' sites and magnetism (5 of 6 right, but not Co's site). The search can miss a lower path or minimum. A second one, with other random starts and twice the effort, moved 5 of 58 random cases' barriers by over 0.1 eV: one down by 0.4 eV (53%), and four up by 8 to 14%. Another learned potential led DFT to a barrier over 0.1 eV lower in 2 of 27 (by 4 to 5%), and to such a deeper minimum in 1 of 28 (by 7% of its binding). Cells about twice as large moved 10 barriers by 0.05 eV on average (1.5% of their mean, but 45% of the smallest), and their binding energies by up to 7%, though the cases that depend most on the k-mesh weren't among them. In 4 cases VASP, on the same structures, differed by up to 0.02 eV in the barrier (at most 8%) and up to 0.13 eV in the binding energy (29% of that one)."], "members": [{"member": "no defect", "rev-vdW-DF2": 2.95, "r²SCAN+rVV10": 3.12, "RPBE": 3.03}, {"member": "one S vacancy in the upper face", "RPBE": 2.18}, {"member": "two S vacancies, one in each face and as close as they can be", "rev-vdW-DF2": 1.22, "RPBE": 1.48}]}, {"quantity": "the atom's binding energy in the deepest minimum that was found at the opening with the sheet's atoms in their places, from the free atom (positive where it binds), in eV", "methods_and_checks": ["Plane-wave PAW DFT in our DFT code, on a neutral, free-standing sheet. r²SCAN+rVV10 (in TaS₂ and NbS₂, rev-vdW-DF2) relaxed the minima and paths, which the learned potential PET-MAD-S 1.6 proposed, and the other functionals are single points at its structures. The barriers are unchecked, as we found no measured one for a metal's passage through a known opening. Against related measurements, mostly on supported sheets or bulk crystals, r²SCAN+rVV10 missed two of our marks. Taking a top under the free atom's energy plus 0.3 eV as passable, it gave 4 of 5 reported outcomes (3 of them inferred with DFT's help), but not the only one that was blocked, Au at bilayer silica. For K on graphene it gave a binding 46% (0.46 eV) stronger, and a height just over 7% lower, than those on graphite, against marks of 25% and 7%. It met our marks on 6 bond lengths in graphene's holes (1.2% off on average; 4 are EXAFS fits of N-doped carbon powders) and on adatoms' sites and magnetism (5 of 6 right, but not Co's site). The search can miss a lower path or minimum. A second one, with other random starts and twice the effort, moved 5 of 58 random cases' barriers by over 0.1 eV: one down by 0.4 eV (53%), and four up by 8 to 14%. Another learned potential led DFT to a barrier over 0.1 eV lower in 2 of 27 (by 4 to 5%), and to such a deeper minimum in 1 of 28 (by 7% of its binding). Cells about twice as large moved 10 barriers by 0.05 eV on average (1.5% of their mean, but 45% of the smallest), and their binding energies by up to 7%, though the cases that depend most on the k-mesh weren't among them. In 4 cases VASP, on the same structures, differed by up to 0.02 eV in the barrier (at most 8%) and up to 0.13 eV in the binding energy (29% of that one)."], "members": [{"member": "no defect", "rev-vdW-DF2": 3.3, "r²SCAN+rVV10": 3.45, "RPBE": 2.67}, {"member": "one S vacancy in the upper face", "rev-vdW-DF2": 2.98, "r²SCAN+rVV10": 3.28, "RPBE": 2.37}, {"member": "two S vacancies, one in each face and as close as they can be", "rev-vdW-DF2": 3.51, "r²SCAN+rVV10": 3.83, "RPBE": 2.91}], "agreement": {"margin": 0.1, "all methods": {"on_each_member's_sign": {"agree": 3, "disagree": 0}, "on_each_pair's_order": {"agree": 3, "disagree": 0}}, "r²SCAN+rVV10 against rev-vdW-DF2": {"on_each_member's_sign": {"agree": 3, "disagree": 0}, "on_each_pair's_order": {"agree": 3, "disagree": 0}, "mean_difference": 0.257, "mean_absolute_difference_as_percent_of_the_mean_size": 7.9, "mean_absolute_difference_in_changes_between_members_as_percent_of_their_mean_size": 32.1}, "RPBE against rev-vdW-DF2": {"on_each_member's_sign": {"agree": 3, "disagree": 0}, "on_each_pair's_order": {"agree": 3, "disagree": 0}, "mean_difference": -0.613, "mean_absolute_difference_as_percent_of_the_mean_size": 18.8, "mean_absolute_difference_in_changes_between_members_as_percent_of_their_mean_size": 5.7}}}]}